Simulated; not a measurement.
{"formula": "LuF3", "space_group": "Pm-3m", "property": "effective masses", "method": {"name": "r²SCAN without spin–orbit coupling or phonons, as the bare bands' conductivity masses, averaged over each edge's carriers at 300 K", "program": "The DFT code and BoltzTraP2 26.3.1", "known_error": "We have no test on bands as narrow as its holes', whose masses depend strongly on the functional, and whose real carriers often hop as small polarons, while in our tests the electrons' masses of 12 semiconductors were 8% off HSE06's."}, "notes": ["The distance to the next band is the least at one k-point, among the states within 0.1 eV of the edge.", "Spin–orbit coupling on its heavy atoms can change the masses markedly.", "Spin–orbit coupling splits a degenerate valence top, and in our tests on nine cubic crystals made the holes' density-of-states mass 1.8 times lighter.", "r²SCAN puts lutetium's filled 4f level too high, so it may form the valence top here or mix into it, where a real crystal's doesn't.", "The remaining notes are on the crystal's structure and ground state.", "r²SCAN puts Lu's filled 4f levels above fluorine's 2p band, so a fluoride's gap can be too narrow in r²SCAN. In our tests two Lu fluorides' gaps lay 1.2 to 1.3 eV under those with Y in place of Lu, against 0.2 to 0.3 in HSE06.", "The gap of a halide in r²SCAN is typically 25 to 35% too narrow, by our tests."], "caution": "The crystal's structure or ground state is in some doubt; see the notes after the results.", "values": {"electron_mass_mₑ": 0.63, "electron_density_of_states_mass_mₑ": 0.63, "effective_density_of_conduction_states_at_300_K_per_cm3": 1.2e+19, "conduction_bottom_at": "Γ", "distance_to_the_next_conduction_band_eV": 1.47, "hole_mass_mₑ": 3.3, "hole_density_of_states_mass_mₑ": 12, "effective_density_of_valence_states_at_300_K_per_cm3": 1.1e+21, "valence_top_at": "Γ", "distance_to_the_next_valence_band_eV": 0.0}, "structure": {"cell": {"a": 4.265}, "sites": [["Lu", "1a", 0, 0, 0], ["F", "3d", 0.5, 0, 0]], "relaxed_in": "r²SCAN", "starting_structure": "a calculated one from the Alexandria database"}, "ground_state": {"method": "r²SCAN", "program": "dft", "energy_above_hull_meV_per_atom": 79, "magnetic_order": "none"}, "notes_on_the_results": {"notes": ["Three bands meet at the valence top, to within 5 meV.", "The remaining notes are on the crystal's structure and ground state.", "The crystal lies 79 meV per atom above another structure of this formula, one built by analogy with a form of ErF₃, in space group Pnma."]}, "run_times": {"this_property": ["r²SCAN single point with band energies, 5 runs (4 atoms, 108 k-points): from 5 s (bands at 40 k-points) to 8 s (bands at 320 k-points) on 4 vCPUs (Intel Xeon), summing to 33 s.", "BoltzTraP2, band interpolation and Boltzmann transport (4 atoms, 7 bands, 393 irreducible k-points): 12 s on 4 vCPUs (AMD EPYC).", "Together these used 3.0 vCPU-minutes."]}}